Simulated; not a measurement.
{"formula": "BaYAgTe3", "space_group": "Cmcm", "property": "Seebeck coefficient against doping and temperature", "of": {"carriers": "electrons"}, "method": {"name": "Boltzmann equation at a constant relaxation time, on r²SCAN's bands with spin–orbit coupling and without rVV10", "program": "The DFT code and BoltzTraP2 26.3.1", "known_error": "In our tests on 18 doped crystals with gaps under 1 eV in r²SCAN, it missed 76 measured coefficients by 24 μV/K in the median, and nine in ten by under 100. Our checks add no k-points between the lines that a note describes, so a value can occasionally be off by several times what they show, above all where many bands cross near an edge, as in a supercell."}, "notes": ["Each mass is that of one parabolic band with as many electrons and the same conductivity or Seebeck coefficient. Those are of the electrons alone, and count the undoped crystal's own among them.", "The values without an axis are for grains of all orientations side by side.", "While one sign of carrier conducts, the coefficient depends on how the relaxation time changes with energy, and not on its length. The second set of values has scattering in proportion to the density of states, which in doped crystals missed measurements by more, nearly always falling short, and sometimes had the wrong sign.", "The highest power factor is sought among the dopings of 10¹⁷ to 10²¹ per cm³ that give the coefficient the carriers' own sign, and leave the Fermi level within 0.5 eV of the gap.", "Doping only moves the Fermi level in the static crystal's bands, which is crude at 10²¹ per cm³. Phonon drag and polarons are left out, and whether the crystal can be so doped or so heated isn't calculated.", "The remaining notes are on the crystal's structure and ground state.", "r²SCAN+rVV10 puts Cu's and Ag's filled d levels too high, so such a compound's gap is typically 0.6 to 1.1 eV too narrow, and can close.", "With spin–orbit coupling a gap in r²SCAN+rVV10 is usually too narrow, so it needn't be nearer the real one than the gap without."], "caution": "Some of these results are doubtful; see the notes after them.", "structure": {"cell": {"a": 4.505, "b": 14.955, "c": 11.417}, "sites": [["Ag", "4c", 0, 0.4683, 0.25], ["Ba", "4c", 0, 0.7551, 0.25], ["Y", "4a", 0, 0, 0], ["Te", "4c", 0, 0.0797, 0.25], ["Te", "8f", 0, 0.3608, 0.0509]], "relaxed_in": "r²SCAN+rVV10", "starting_structure": "a measured one from the Crystallography Open Database"}, "values": {"net_doping_per_cm3": [1e+18, 1e+19, 1e+20, 1e+21], "seebeck_coefficient_microvolt_per_K": {"300 K": [-443, -250, -91, -25], "600 K": [-535, -339, -158, -47], "900 K": [-464, -392, -206, -67]}, "seebeck_coefficient_with_scattering_by_density_of_states_microvolt_per_K": {"300 K": [-398, -207, -59, -7], "600 K": [-483, -288, -111, -17], "900 K": [-374, -334, -150, -27]}, "seebeck_coefficient_by_axis_microvolt_per_K": {"a": {"300 K": [-444, -250, -92, -31], "600 K": [-538, -342, -162, -57], "900 K": [-506, -400, -214, -78]}, "b": {"300 K": [-448, -254, -93, -6], "600 K": [-536, -340, -155, -17], "900 K": [-454, -384, -194, -30]}, "c": {"300 K": [-438, -244, -84, -16], "600 K": [-524, -328, -145, -30], "900 K": [-338, -374, -189, -49]}}, "conductivity_over_relaxation_time_1e18_per_ohm_m_s": {"300 K": [0.047, 0.47, 4.6, 35], "600 K": [0.046, 0.46, 4.4, 35], "900 K": [0.052, 0.44, 4.2, 33]}, "conductivity_over_relaxation_time_by_axis_1e18_per_ohm_m_s": {"a": {"300 K": [0.085, 0.85, 8.3, 75], "600 K": [0.083, 0.83, 8.2, 74], "900 K": [0.095, 0.81, 8.0, 73]}, "b": {"300 K": [0.03, 0.3, 3.0, 17], "600 K": [0.029, 0.29, 2.9, 16], "900 K": [0.033, 0.28, 2.7, 15]}, "c": {"300 K": [0.027, 0.27, 2.4, 14], "600 K": [0.025, 0.24, 2.3, 13], "900 K": [0.029, 0.22, 2.0, 12]}}, "undoped_seebeck_coefficient_microvolt_per_K": {"600 K": 74, "900 K": 26}, "undoped_seebeck_coefficient_with_scattering_by_density_of_states_microvolt_per_K": {"600 K": 280, "900 K": 119}, "undoped_seebeck_coefficient_by_axis_microvolt_per_K": {"a": {"600 K": -64, "900 K": -108}, "b": {"600 K": 42, "900 K": 42}, "c": {"600 K": 362, "900 K": 273}}, "undoped_conductivity_over_relaxation_time_1e18_per_ohm_m_s": {"600 K": 0.0011, "900 K": 0.03}, "undoped_conductivity_over_relaxation_time_by_axis_1e18_per_ohm_m_s": {"a": {"600 K": 0.0018, "900 K": 0.046}, "b": {"600 K": 0.00068, "900 K": 0.019}, "c": {"600 K": 0.00092, "900 K": 0.024}}, "undoped_carriers_of_each_sign_per_cm3": {"600 K": 1.1e+16, "900 K": 3.2e+17}, "fermi_level_above_the_conduction_band_bottom_eV": {"300 K": [-0.07, 0.0, 0.11, 0.44], "600 K": [-0.19, -0.07, 0.09, 0.43], "900 K": [-0.33, -0.16, 0.05, 0.42]}, "conductivity_mass_in_electron_masses": {"300 K": [0.59, 0.6, 0.61, 0.8], "600 K": [0.62, 0.62, 0.64, 0.81], "900 K": [0.65, 0.65, 0.67, 0.84]}, "seebeck_mass_in_electron_masses": {"300 K": [0.68, 0.68, 0.69, 0.82], "600 K": [0.69, 0.69, 0.71, 0.79], "900 K": [0.71, 0.71, 0.72, 0.76]}, "highest_power_factor_over_relaxation_time_1e10_W_per_m_K2_s": {"300 K": 4.0, "600 K": 11, "900 K": 20}, "doping_at_that_power_factor_per_cm3": {"300 K": 5e+19, "600 K": 2e+20, "900 K": 3e+20}, "seebeck_coefficient_at_that_power_factor_microvolt_per_K": {"300 K": -128, "600 K": -130, "900 K": -136}, "gap_of_these_bands_eV": 0.82}, "ground_state": {"method": "r²SCAN+rVV10", "program": "dft", "energy_above_hull_meV_per_atom": 0, "magnetic_order": "none"}, "notes_on_the_results": {"notes": ["The undoped crystal's own electrons and holes change the coefficient by 10 μV/K or more up to 10¹⁸ per cm³ at 900 K, and the second set's often at heavier doping and lower temperature too. Those values hang on the gap, and on giving electrons and holes the same relaxation time. r²SCAN usually makes a gap too narrow. HSE06 gives these bands a gap of 1.09 eV.", "The bands have a gap of 0.82 eV, against a gap of 1.05 eV without spin–orbit coupling.", "Within 0.3 eV of their bottom, the conduction bands have minima at the zone-boundary point k = (0, 1, 0) (one valley). Here k is in the reciprocal axes of the conventional cell. Valleys with a barrier of under 15 meV between them count as one. Where two bands cross, the interpolation can make the crossing look like a valley.", "The sums count the calculated bands' states within 1.2 eV of the band edges, with BoltzTraP2's limit on the Fermi function's argument (fd._FD_XMAX) set to 60. For the second set, our script finds the mean squared velocity at each energy in bins of 0.005 meV, on up to eight randomly shifted k-meshes.", "BoltzTraP2 interpolated the bands from 308 k-points that symmetry leaves distinct, and misses further points near the edges by about 1 meV. The crystal's lattice planes lie up to 11.4 Å apart, so each k-point near a band edge was put on a line of 12 across the zone, at right angles to those planes. As a check, the sums were repeated with lines of half as many, and with a Fourier series that is smoother from one line to the next, each time with other random shifts. That changes the given tables of Seebeck coefficients and conductivities by 3% or less, with a coefficient's size taken as at least 86 μV/K and at most 500.", "The undoped values hang on the gap, and the coefficient above all on the assumption that electrons and holes have the same relaxation time. At 600 K they hold only for a perfect crystal, since a real one's defects can outnumber so few carriers. At 300 K so few carriers cross the gap that they aren't given."]}, "run_times": {"this_property": ["r²SCAN single point, 2 runs (12 atoms): 11 s (24 k-points) and 41 s (120 k-points) on 4 vCPUs.", "r²SCAN single point with band energies (12 atoms, 24 k-points, bands at 49 k-points): 8 s on 16 vCPUs (AMD EPYC).", "r²SCAN single point with band energies (12 atoms, 24 k-points, bands at 8 k-points): 25 s on 4 vCPUs (Intel Xeon).", "r²SCAN+SOC single point with band energies, 4 runs (12 atoms, 24 k-points): from 32 s (bands at 28 k-points) to 88 s (bands at 165 k-points) on 16 vCPUs, summing to 4.2 min.", "BoltzTraP2, band interpolation and Boltzmann transport, 3 runs (12 atoms, 7 bands): from 6 s (308 irreducible k-points) to 8 s (234 irreducible k-points) on 4 vCPUs (AMD EPYC), summing to 21 s.", "BoltzTraP2, band interpolation and search for valleys (12 atoms, 7 bands, 149 irreducible k-points): 3 s on 4 vCPUs (AMD EPYC).", "Together these used 76 vCPU-minutes."]}}